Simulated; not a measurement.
{"formula": "Zn2SeS", "space_group": "R3m", "property": "band gap's change with temperature", "method": {"name": "the non-adiabatic theory of Allen, Heine and Cardona, with r²SCAN's electrons and harmonic phonons from displaced atoms in a supercell, and a learned potential's thermal expansion", "program": "VASP 6.6.1, with our DFT code for the Born charges, the electronic permittivity and the expansion's effect on the gap; UPET 0.3.1 for the learned potentials; phonopy 4.13.0 to test the phonons; and our own scripts for the force constants, the longest polar waves, Fröhlich's estimate and the expansion", "known_error": "In our tests on tetrahedral group IV, III–V and II–VI semiconductors, 12 slopes near 300 K were typically 12% off measurement, mostly too gentle, and 15 zero-point shifts 40% off (most against the values in Miglio et al., arXiv:2011.12765), mostly too large in size, but other crystals may err far more: in LiH the method missed nearly all of the gap's measured fall from 0 to 300 K."}, "notes": ["Each shift, and each change of the cell, is from the static crystal, whose atoms are at rest. A band edge's shift is positive upward in energy. The edges' wave vectors are the ground state's, and a real or warm crystal may order its valleys otherwise. Excitons, spin–orbit coupling and the phonons' anharmonicity are left out.", "The thermal expansion is by the quasi-harmonic approximation to first order, in the learned potential PET-OMAD, on a structure that the potential relaxed and DFT didn't. Its strains are put on the cell that is given, and DFT gives their effect on the gap.", "Such potentials' expansions are typically 10 to 20% off measurement, and sometimes far more, and they often err on which axis expands more.", "The phonons were calculated in one supercell, of 108 atoms and with one wave vector for its electrons, and interpolated to a mesh of 30×30×30, with a correction for longer polar waves.", "The interpolation has the atoms' dipoles but not their quadrupoles, which overstates the piezoelectric coupling to sound, and can steepen the gap's fall by a few hundredths of a meV/K.", "Fröhlich's binding, αħω, is what the field of the polar phonons alone would give a carrier at its band edge, and is only for comparison. Its mass is the square of the mean of √m over directions and over the edge's bands, a polar phonon's energy from the edge.", "The gap at 300 K is the ground state's gap plus the shift, so it has that gap's error.", "The remaining notes are on the crystal's structure and ground state.", "The gap in r²SCAN is typically 20 to 30% too narrow, by our tests."], "structure": {"cell": {"a": 3.908, "c": 19.163}, "sites": [["Zn", "3a", 0, 0, 0], ["Zn", "3a", 0, 0, 0.4926], ["Se", "3a", 0, 0, 0.6207], ["S", "3a", 0, 0, 0.1216]], "relaxed_in": "r²SCAN", "starting_structure": "a calculated one from the Materials Project"}, "values": {"slope_at_300_K_meV_per_K": -0.52, "zero_point_shift_meV": -102, "shift_at_300_K_meV": -209, "change_from_0_to_300_K_meV": -107, "band_gap_at_300_K_in_r²SCAN_eV": 1.82, "by_vibrations_at_a_fixed_lattice": {"slope_at_300_K_meV_per_K": -0.42, "zero_point_shift_meV": -81, "shift_at_300_K_meV": -170}, "by_thermal_expansion": {"slope_at_300_K_meV_per_K": -0.1, "zero_point_shift_meV": -21, "shift_at_300_K_meV": -38}, "valence_edge_at_a_fixed_lattice": {"at": "Γ", "slope_at_300_K_meV_per_K": 0.2, "zero_point_shift_meV": 44, "shift_at_300_K_meV": 85}, "conduction_edge_at_a_fixed_lattice": {"at": "Γ", "slope_at_300_K_meV_per_K": -0.22, "zero_point_shift_meV": -37, "shift_at_300_K_meV": -85}, "frohlich_coupling": {"hole": 0.9, "electron": 0.47}, "frohlich_binding_meV": {"hole": 33, "electron": 17}, "frohlich_mass_m_e": {"hole": 0.62, "electron": 0.17}, "mean_electronic_permittivity": 5.9, "mean_static_permittivity": 9.1, "mean_polar_phonon_meV": 36, "mean_phonon_meV": 23, "rms_displacement_along_one_axis_pm": {"S": {"0 K": 5.0, "300 K": 9.5}, "Zn": {"0 K": 4.8, "300 K": 11.0}, "Se": {"0 K": 4.2, "300 K": 9.7}}, "volume_change_in_a_learned_potential_percent": {"0 K": 0.5, "300 K": 0.86}, "axes_change_at_300_K_in_a_learned_potential_percent": {"a": 0.23, "c": 0.41}}, "ground_state": {"method": "r²SCAN", "program": "our DFT code", "energy_above_hull_meV_per_atom": 13, "band_gap_eV": 2.03, "magnetic_order": "none"}, "notes_on_the_results": {"notes": ["A second learned potential, PET-MAD, gives its own expansion, likewise of a structure that it relaxed, which moves the gap by −20 meV at 0 K and −37 meV at 300 K, with a slope of −0.099 meV/K.", "Halving that mesh moves the shifts at 0 and 300 K by 9 and 3 meV, and the slope by 0.02 meV/K.", "In VASP's runs for the vibrations, the gap between the wave vectors of the ground state's edges is 2.03 eV before any shift."]}, "run_times": {"this_property": ["Our DFT code, r²SCAN single point, 8 runs (4 atoms): from 5 s (196 k-points) to 14 s (500 k-points) on 4 vCPUs (AMD EPYC), summing to 79 s.", "Our DFT code, r²SCAN DFPT permittivity and Born charges with their ground state (4 atoms, 196 k-points, further k-points of its own for the field's response): 28 s on 4 vCPUs (AMD EPYC).", "The learned potential PET-OMAD, relaxation, and quasi-harmonic phonons in supercells (4-atom unit cell): 44 s on 4 vCPUs (AMD EPYC).", "Our DFT code, r²SCAN single point with band energies, 7 runs (4 atoms, 108 k-points): from 7 s (bands at 35 k-points) to 9 s (bands at 46 k-points) on 4 vCPUs (AMD EPYC), summing to 56 s.", "The learned potential PET-MAD, relaxation, and quasi-harmonic phonons in supercells (4-atom unit cell): 47 s on 4 vCPUs (Intel Xeon)."]}}